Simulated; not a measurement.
{"formula": "Mg2TaPt3Sb3", "space_group": "Cc", "property": "relaxed structure and formation energy", "method": {"name": "r²SCAN", "program": "our DFT code", "known_error": "On compounds other than oxides and halides in our tests, it missed measured formation enthalpies by 0.06 eV per atom and volumes by 1.6% on average. Its competing phases and elements may have used one too. Put on one zero, their energies agreed within 0.13 meV per atom in nine of ten, but about one magnetic run in fifty ended in another state."}, "notes": ["A learned potential took the relaxation's first steps, and DFT finished it. No distortion of lower symmetry was looked for, except any that an order of spins or orbitals brings, so the crystal may be unstable against one.", "The values with spin–orbit coupling rest on a further run, with no atom moved. All the others leave it out. In our tests on six compounds, our DFT code and VASP differed by 0.01 eV per atom on average in the coupling's effect on the formation energy.", "The hull is built from a list of measured and predicted phases of these elements, in the same method. Most of those were relaxed by a learned potential and then loosely by DFT, which in a few left the potential's cell as it was.", "In our tests the cohesive energies of 22 transition metals missed by 0.4 eV per atom on average, and a compound carries its elements' errors in proportion.", "A label such as Mg1 counts that element's sites, in the structure's order.", "Our list of phases has no other structure of this formula, so none was compared.", "Its band edges weren't searched for again with spin–orbit coupling, so its gap with that may be too wide. Its two gaps alone don't show whether spin–orbit coupling has inverted the bands."], "caution": "Some of these results are doubtful; see the notes after them.", "values": {"formation_energy_eV_per_atom": -0.742, "energy_above_hull_meV_per_atom": 0, "cohesive_energy_eV_per_atom": 4.75, "band_gap_eV": 0.23, "gap_is_direct": true, "least_direct_gap_eV": 0.23, "density_g_per_cm3": 10.52, "volume_Å3_per_atom": 20.7, "magnetic_order": "none", "formation_energy_with_spin_orbit_eV_per_atom": -0.729, "band_gap_with_spin_orbit_eV": 0.15, "least_direct_gap_with_spin_orbit_eV": 0.15, "dimensions_of_bonding": 3, "is_polar": true, "nearest_neighbours_Å": {"Ta–Pt": 2.59, "Pt–Sb": 2.7, "Mg–Pt": 2.75}, "neighbours": {"Mg1 and Mg2": "4 Pt at 2.75 to 2.84 Å and 6 Sb at 3.06 to 3.16 Å", "Ta": "4 Pt at 2.59 to 2.65 Å and 6 Sb at 3.11 to 3.25 Å", "Pt1 and Pt2": "1 Ta at 2.59 to 2.60 Å, 4 Sb at 2.70 to 2.76 Å and 3 Mg at 2.75 to 2.79 Å", "Pt3": "2 Ta at 2.62 and 2.65 Å, 4 Sb (2 at 2.71, 1 at 2.77 and 1 at 2.78 Å) and 2 Mg at 2.81 and 2.84 Å", "Sb1, Sb2 and Sb3": "4 Pt at 2.70 to 2.78 Å, 4 Mg at 3.06 to 3.16 Å and 2 Ta at 3.11 to 3.25 Å"}, "lowest_mixture_of_other_formulas": [{"formula": "MgPtSb", "space_group": "F-43m", "share_of_atoms": 0.667, "formation_energy_eV_per_atom": -0.787, "structure_is_from": "the Materials Project"}, {"formula": "PtSb2", "space_group": "Pa-3", "share_of_atoms": 0.167, "formation_energy_eV_per_atom": -0.53, "structure_is_from": "the Materials Project"}, {"formula": "Ta3Pt", "space_group": "Pm-3n", "share_of_atoms": 0.111, "formation_energy_eV_per_atom": -0.46, "structure_is_by_analogy": true}, {"formula": "TaPt", "space_group": "P4/mmm", "share_of_atoms": 0.056, "formation_energy_eV_per_atom": -0.69, "structure_is_by_analogy": true}], "energy_above_that_mixture_meV_per_atom": -39}, "structure": {"cell": {"a": 7.7, "b": 13.325, "c": 7.707, "beta": 109.57}, "sites": [["Mg", "4a", 0, 0.0834, 0], ["Mg", "4a", 0.0059, 0.2519, 0.5007], ["Ta", "4a", 0.0054, 0.4174, 0.0018], ["Pt", "4a", 0.3628, 0.416, 0.1215], ["Pt", "4a", 0.3855, 0.2409, 0.6226], ["Pt", "4a", 0.3906, 0.0744, 0.1376], ["Sb", "4a", 0.2429, 0.085, 0.7559], ["Sb", "4a", 0.2567, 0.2462, 0.2503], ["Sb", "4a", 0.2635, 0.4114, 0.7489]], "relaxed_in": "r²SCAN", "before_relaxation": {"source": "a calculated one from the Open Quantum Materials Database", "space_group": "Cc", "cell": {"a": 7.732, "b": 13.377, "c": 7.732, "beta": 109.54}, "sites": [["Mg", "4a", 0, 0.0834, 0], ["Mg", "4a", 0.0047, 0.2516, 0.5004], ["Ta", "4a", 0.0041, 0.4172, 0.0008], ["Pt", "4a", 0.3632, 0.4162, 0.1215], ["Pt", "4a", 0.384, 0.2419, 0.6225], ["Pt", "4a", 0.3889, 0.075, 0.1356], ["Sb", "4a", 0.2428, 0.0848, 0.7546], ["Sb", "4a", 0.2556, 0.2465, 0.2497], ["Sb", "4a", 0.2616, 0.4118, 0.7486]]}}, "notes_on_the_results": {"notes": ["With a gap as narrow as this crystal's, r²SCAN can put the wrong valley lowest, as it does in Ge.", "The formation energy is relative to hcp Mg, bcc Ta, fcc Pt and rhombohedral Sb.", "No moments survive from a start with parallel spins.", "The band gap is direct, at Γ.", "Without spin–orbit coupling, a narrow gap in r²SCAN of a compound of Sb, Te, Hg or Tl can be too wide as well as too narrow."]}, "run_times": {"relaxation_and_ground_state": ["The learned potential PET-MAD, first guess at the structure, which DFT may not use (18 atoms): 12 s on 4 vCPUs (Intel Xeon).", "Our DFT code, r²SCAN single point, 4 runs (18 atoms): from 21 s (32 k-points, light settings) to 39 s (32 k-points, spin-polarised, light settings) on 4 vCPUs (AMD EPYC), summing to 2.1 min.", "Our DFT code, r²SCAN single point, 2 runs (18 atoms): 18 s (96 k-points) and 23 s (128 k-points) on 16 vCPUs (AMD EPYC).", "Our DFT code, r²SCAN relaxation (18 atoms, 60 k-points, 6 steps): 25 s on 16 vCPUs (AMD EPYC).", "Our DFT code, r²SCAN single point with band energies (18 atoms, 4×4×4 k-mesh, bands at 94 k-points): 40 s on 16 vCPUs (AMD EPYC).", "Our DFT code, r²SCAN single point with band energies (18 atoms, 4×4×4 k-mesh, bands at 5 k-points): 47 s on 4 vCPUs (AMD EPYC).", "Our DFT code, r²SCAN+SOC single point with band energies (18 atoms, 32 k-points, bands at 10 k-points): 44 s on 16 vCPUs (AMD EPYC).", "Together these used 52 vCPU-minutes."]}}